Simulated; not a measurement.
{"formula": "Ca5Ge3", "space_group": "I4/mcm", "property": "Raman spectrum", "method": {"name": "harmonic modes at Γ, from force constants by perturbation theory in r²SCAN", "program": "The DFT code, with our own scripts for the modes and their symmetries", "known_error": "In our tests on 8 metals, half of 23 measured Raman lines were met within 2.1%, but three were 13 to 15% off."}, "notes": ["Only a few kinds of bond are examined in naming a mode's motion, so it may also stretch others.", "The lines' areas aren't calculated.", "The k-points can move a metal's low modes far: in our tests a denser mesh raised one by half in one metal, and made a large imaginary one real in another."], "caution": "Some of these results are doubtful; see the notes after them.", "structure": {"cell": {"a": 7.694, "c": 14.803}, "sites": [["Ca", "4c", 0, 0, 0], ["Ca", "16l", 0.1794, 0.6794, 0.139], ["Ge", "4a", 0, 0, 0.25], ["Ge", "8h", 0.3825, 0.8825, 0]], "relaxed_in": "r²SCAN", "starting_structure": "a measured one from the Crystallography Open Database"}, "values": {"lines_allowed_by_symmetry": 13, "strongest_line_cm-1": null, "strongest_line_percent_of_area": null, "strongest_line_efficiency_1e-9_per_cm_per_sr": null, "total_efficiency_1e-9_per_cm_per_sr": null, "lines": [{"frequency_cm-1": 92, "symmetry": "Eg", "kinetic_energy_and_motion": "Ge 95%"}, {"frequency_cm-1": 121, "symmetry": "Eg", "kinetic_energy_and_motion": "Ge 89%"}, {"frequency_cm-1": 122, "symmetry": "B1g", "kinetic_energy_and_motion": "Ca 86%"}, {"frequency_cm-1": 134, "symmetry": "Eg", "kinetic_energy_and_motion": "Ca 98%"}, {"frequency_cm-1": 146, "symmetry": "B1g", "kinetic_energy_and_motion": "Ge 86%; turns Ge₂ groups"}, {"frequency_cm-1": 149, "symmetry": "A1g", "kinetic_energy_and_motion": "Ca 88%"}, {"frequency_cm-1": 155, "symmetry": "Eg", "kinetic_energy_and_motion": "Ca 89%"}, {"frequency_cm-1": 157, "symmetry": "B2g", "kinetic_energy_and_motion": "Ca 85%, Ge 15%"}, {"frequency_cm-1": 184, "symmetry": "Eg", "kinetic_energy_and_motion": "Ca 97%"}, {"frequency_cm-1": 191, "symmetry": "B2g", "kinetic_energy_and_motion": "Ca 97%"}, {"frequency_cm-1": 210, "symmetry": "A1g", "kinetic_energy_and_motion": "Ca 94%"}, {"frequency_cm-1": 231, "symmetry": "A1g", "kinetic_energy_and_motion": "Ge 82%, Ca 18%; stretches Ge–Ge"}, {"frequency_cm-1": 235, "symmetry": "B2g", "kinetic_energy_and_motion": "Ge 81%, Ca 19%; stretches Ge–Ge"}], "optical_modes_by_where_symmetry_allows_them": {"Raman": "3A1g + 2B1g + 3B2g + 5Eg", "infrared": "4A2u + 7Eu", "neither Raman nor infrared": "2A1u + 3A2g + 3B1u + B2u"}}, "ground_state": {"method": "r²SCAN", "program": "dft", "energy_above_hull_meV_per_atom": 1, "magnetic_order": "none"}, "notes_on_the_results": {"notes": ["In r²SCAN the crystal has no gap, so any laser would be in resonance.", "A separate calculation of its harmonic spectrum, by frozen waves, found no imaginary mode at its own wavevectors.", "The remaining notes are on the crystal's structure and ground state.", "The ground state's bands, in r²SCAN, touch or overlap only slightly, and that functional can close a real gap."]}, "run_times": {"this_property": ["r²SCAN DFPT Γ-point phonons with their ground state (16 atoms, 200 k-points): 28 min on 16 vCPUs (AMD EPYC)."]}}